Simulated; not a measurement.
{"material": "amorphous Y₀.₈Mg₀.₂O₁.₄ on 4H-SiC", "family": "amorphous insulators on GaN and silicon carbide", "design": {"channel": "4H-SiC", "host": "Y", "guest": "Mg", "share": 0.2, "nitrogen": 0}, "what": "one cell of amorphous Y₀.₈Mg₀.₂O₁.₄", "formula": "Mg9Y36O63", "method": "Quenched from the melt with the learned potential PET-MAD, which also gave the vibrations, and relaxed with its cell in r²SCAN (our DFT code). The gap with vibrations is from one snapshot, so its difference from the gap at rest is noisy. A gap is at Γ. It passes over one filled level for every 20 anions, and up to as many empty ones that are spread over fewer than ten atoms. The optical permittivity is from r²SCAN in VASP.", "check_against_measurements": {"summary": "Barriers for holes were compared with 18 photoemission values from three groups, mostly of simple oxides on GaN. A change of insulator within one group's values was 0.63 eV off, against 1.03 eV for predicting no change, but among the metal oxides alone it was hardly better than predicting no change. Barriers for electrons failed the same check (1.6 eV off, no better than no change), and oxynitrides, the interface's own dipole and the other properties are unchecked.", "properties": {"barrier for holes": {"bar": "missed, with an error in a change of 0.63 eV, where 0.5 was allowed and predicting no change gives 1.03", "least_change_taken_as_resolved": "0.65 eV"}}, "failed": {"barrier for electrons": "an error in a change of 1.63 eV, against a bar of 0.50 and 1.60 for predicting no change"}}, "caveats": ["The hybrid's gaps of these glasses can miss those of real films by about 2 eV either way. Silica's is 9.9 eV against a measured 8.9 (Afanas'ev and Stesmans, 2000), and MgO's barriers on GaN are 2.3 eV for holes and 0.1 for electrons, against a measured 1.2 and 2.8 (Supardan and colleagues, 2019)."], "caution": "Some of these results are doubtful; see the notes after them.", "quench_ps": 13.8, "partly_crystallised": false, "density_g_cm3": 4.802, "optical_permittivity_zz": 3.725, "gap_ev": {"r2scan": 4.127, "hse06": 5.104, "dielectric_dependent_pbe0": 6.001, "dielectric_dependent_pbe0_with_vibrations": 5.988}, "cations": {"Mg": {"anions_around": 4.556, "median_bond_angstrom": 2.001}, "Y": {"anions_around": 6.194, "median_bond_angstrom": 2.286}}, "largest_force_left_ev_angstrom": 0.023, "structure_from_learned_potential": {"lattice_angstrom": [[11.56, 0.0, 0.0], [0.0, 11.56, 0.0], [0.0, 0.0, 11.56]], "sites_fractional": [["O", 0.2777, 0.3499, 0.8733], ["O", 0.0779, 0.2218, 0.5129], ["Mg", 0.0467, 0.2652, 0.3482], ["O", 0.4393, 0.9253, 0.1259], ["O", 0.7053, 0.4178, 0.7242], ["Y", 0.3223, 0.5274, 0.98], ["O", 0.7376, 0.14, 0.6539], ["Y", 0.5958, 0.504, 0.8611], ["O", 0.2552, 0.055, 0.6295], ["Y", 0.7663, 0.2574, 0.9991], ["O", 0.004, 0.5304, 0.056], ["Y", 0.473, 0.8144, 0.4219], ["O", 0.8286, 0.1264, 0.4282], ["Y", 0.8662, 0.7475, 0.6343], ["O", 0.5001, 0.1473, 0.5945], ["Y", 0.9509, 0.9878, 0.3781], ["O", 0.3338, 0.0369, 0.8929], ["Y", 0.6301, 0.5247, 0.571], ["Y", 0.0342, 0.6951, 0.9297], ["O", 0.8914, 0.6419, 0.802], ["O", 0.0619, 0.7342, 0.6363], ["O", 0.8622, 0.1853, 0.1518], ["Y", 0.4763, 0.7334, 0.7167], ["Y", 0.0442, 0.5201, 0.2499], ["Y", 0.8193, 0.5496, 0.0818], ["Y", 0.4349, 0.2909, 0.4853], ["O", 0.8968, 0.8317, 0.4698], ["O", 0.6479, 0.6538, 0.7472], ["Y", 0.8833, 0.4618, 0.7437], ["O", 0.5168, 0.8895, 0.5992], ["Y", 0.7561, 0.2702, 0.2961], ["Y", 0.2975, 0.3599, 0.2277], ["Y", 0.0724, 0.387, 0.9384], ["Mg", 0.3401, 0.4338, 0.7116], ["Mg", 0.9953, 0.831, 0.1395], ["O", 0.0517, 0.3682, 0.7377], ["O", 0.157, 0.3939, 0.3501], ["O", 0.0193, 0.5648, 0.4395], ["O", 0.2247, 0.5343, 0.1581], ["Mg", 0.1944, 0.6554, 0.7149], ["O", 0.0933, 0.18, 0.8979], ["O", 0.808, 0.0896, 0.9184], ["Y", 0.2852, 0.8519, 0.9253], ["Mg", 0.0315, 0.1462, 0.1358], ["O", 0.571, 0.08, 0.8102], ["O", 0.5955, 0.3153, 0.9149], ["O", 0.4188, 0.4503, 0.3662], ["Mg", 0.8526, 0.496, 0.4232], ["Mg", 0.3523, 0.5746, 0.4675], ["O", 0.489, 0.6495, 0.5363], ["Y", 0.7918, 0.0055, 0.1064], ["O", 0.8988, 0.3952, 0.5643], ["O", 0.8732, 0.3927, 0.9257], ["Y", 0.9852, 0.0265, 0.8809], ["O", 0.2767, 0.3141, 0.6006], ["O", 0.292, 0.7116, 0.3846], ["O", 0.1482, 0.7949, 0.0539], ["O", 0.5876, 0.18, 0.367], ["Y", 0.1299, 0.9139, 0.6637], ["Y", 0.1019, 0.7329, 0.4442], ["O", 0.9854, 0.9947, 0.069], ["Y", 0.4239, 0.0094, 0.706], ["O", 0.2485, 0.5473, 0.6006], ["O", 0.0695, 0.7232, 0.2587], ["Y", 0.1092, 0.4232, 0.5371], ["O", 0.9184, 0.3697, 0.3129], ["Y", 0.5704, 0.5027, 0.2593], ["Y", 0.2268, 0.0757, 0.4324], ["O", 0.808, 0.8827, 0.7587], ["O", 0.4221, 0.5582, 0.8164], ["O", 0.6287, 0.1319, 0.1046], ["O", 0.8273, 0.592, 0.2602], ["O", 0.8633, 0.891, 0.2418], ["Y", 0.5362, 0.7648, 0.0875], ["O", 0.7738, 0.6332, 0.5112], ["Y", 0.1595, 0.208, 0.7049], ["Mg", 0.73, 0.0281, 0.7807], ["O", 0.2891, 0.803, 0.731], ["Y", 0.7672, 0.7566, 0.3471], ["O", 0.6549, 0.6209, 0.0007], ["Y", 0.5224, 0.0197, 0.9797], ["O", 0.6389, 0.9025, 0.3811], ["O", 0.688, 0.3826, 0.1435], ["O", 0.1446, 0.2828, 0.1029], ["O", 0.401, 0.2013, 0.1092], ["Y", 0.644, 0.0538, 0.4963], ["O", 0.4963, 0.395, 0.6393], ["O", 0.1651, 0.5738, 0.8669], ["Y", 0.7446, 0.7608, 0.8899], ["O", 0.3759, 0.971, 0.3774], ["O", 0.0919, 0.8728, 0.8466], ["O", 0.0803, 0.1085, 0.2953], ["O", 0.4834, 0.8474, 0.8733], ["Y", 0.5986, 0.2527, 0.7263], ["O", 0.1131, 0.9264, 0.468], ["O", 0.5674, 0.6938, 0.2654], ["Mg", 0.5354, 0.2999, 0.0749], ["O", 0.3666, 0.7015, 0.0368], ["O", 0.8799, 0.7414, 0.0293], ["Y", 0.2683, 0.1942, 0.9782], ["O", 0.3374, 0.2067, 0.3436], ["O", 0.6683, 0.8891, 0.0181], ["O", 0.4472, 0.4423, 0.1101], ["Y", 0.4642, 0.0831, 0.252], ["O", 0.6764, 0.4283, 0.4045], ["Y", 0.9021, 0.2056, 0.5864], ["Y", 0.2504, 0.7167, 0.193], ["O", 0.0108, 0.0734, 0.6918]]}, "structure_after_r2scan": {"lattice_angstrom": [[11.671, 0.063, 0.026], [0.063, 11.415, 0.126], [0.026, 0.126, 11.492]], "sites_fractional": [["O", 0.2772, 0.3118, 0.8276], ["O", 0.0788, 0.2195, 0.5059], ["Mg", 0.03, 0.2666, 0.3416], ["O", 0.4229, 0.9139, 0.1197], ["O", 0.7074, 0.4178, 0.7294], ["Y", 0.3127, 0.5245, 0.9931], ["O", 0.7487, 0.14, 0.6608], ["Y", 0.5924, 0.4982, 0.8753], ["O", 0.2642, 0.0506, 0.6129], ["Y", 0.7698, 0.256, 0.0051], ["O", 0.0103, 0.5311, 0.0601], ["Y", 0.4627, 0.8155, 0.4232], ["O", 0.8421, 0.1447, 0.4322], ["Y", 0.8658, 0.7649, 0.6352], ["O", 0.5154, 0.1404, 0.593], ["Y", 0.9418, 0.9903, 0.3801], ["O", 0.321, 0.0394, 0.8792], ["Y", 0.6365, 0.5234, 0.5743], ["Y", 0.032, 0.6942, 0.9306], ["O", 0.89, 0.6447, 0.7994], ["O", 0.0564, 0.7395, 0.6332], ["O", 0.8549, 0.1726, 0.1625], ["Y", 0.4726, 0.7256, 0.719], ["Y", 0.0685, 0.5309, 0.2439], ["Y", 0.824, 0.5403, 0.096], ["Y", 0.4521, 0.2833, 0.4772], ["O", 0.816, 0.8949, 0.4957], ["O", 0.643, 0.6515, 0.7593], ["Y", 0.8821, 0.4648, 0.7407], ["O", 0.5203, 0.8827, 0.5958], ["Y", 0.7575, 0.2743, 0.3043], ["Y", 0.3108, 0.368, 0.2312], ["Y", 0.0694, 0.3873, 0.9335], ["Mg", 0.3466, 0.4263, 0.7039], ["Mg", 0.9872, 0.819, 0.1476], ["O", 0.0412, 0.3471, 0.7351], ["O", 0.1546, 0.3835, 0.3379], ["O", 0.026, 0.5684, 0.4312], ["O", 0.2464, 0.5589, 0.1841], ["Mg", 0.1887, 0.6504, 0.714], ["O", 0.0748, 0.1797, 0.973], ["O", 0.8094, 0.0902, 0.9245], ["Y", 0.2821, 0.8503, 0.9195], ["Mg", 0.0142, 0.1236, 0.1278], ["O", 0.5719, 0.0758, 0.8126], ["O", 0.6007, 0.3071, 0.9178], ["O", 0.4301, 0.4489, 0.3629], ["Mg", 0.8554, 0.5076, 0.4149], ["Mg", 0.3625, 0.5674, 0.4671], ["O", 0.4927, 0.6451, 0.539], ["Y", 0.7791, 0.9953, 0.1095], ["O", 0.9021, 0.4013, 0.558], ["O", 0.872, 0.3974, 0.9298], ["Y", 0.9831, 0.0219, 0.8877], ["O", 0.2822, 0.3194, 0.5771], ["O", 0.3017, 0.7097, 0.3889], ["O", 0.1462, 0.7881, 0.0521], ["O", 0.5952, 0.1803, 0.3679], ["Y", 0.1344, 0.9179, 0.6643], ["Y", 0.1254, 0.7258, 0.4505], ["O", 0.9687, 0.9732, 0.0718], ["Y", 0.4309, 0.0057, 0.704], ["O", 0.2421, 0.552, 0.5908], ["O", 0.0814, 0.7376, 0.2678], ["Y", 0.1107, 0.4203, 0.5264], ["O", 0.917, 0.3888, 0.2909], ["Y", 0.5816, 0.5092, 0.2568], ["Y", 0.2206, 0.0795, 0.4187], ["O", 0.8207, 0.8862, 0.7778], ["O", 0.4185, 0.5451, 0.8207], ["O", 0.6266, 0.1223, 0.1054], ["O", 0.7874, 0.6044, 0.2657], ["O", 0.8551, 0.8812, 0.2542], ["Y", 0.5318, 0.7594, 0.0847], ["O", 0.7799, 0.6439, 0.5154], ["Y", 0.1838, 0.2094, 0.6934], ["Mg", 0.7312, 0.0272, 0.791], ["O", 0.2849, 0.7945, 0.7266], ["Y", 0.7386, 0.769, 0.3549], ["O", 0.6568, 0.6134, 0.0132], ["Y", 0.51, 0.0232, 0.9817], ["O", 0.6065, 0.9276, 0.353], ["O", 0.6901, 0.3779, 0.1458], ["O", 0.2123, 0.3622, 0.0607], ["O", 0.4082, 0.1809, 0.0968], ["Y", 0.6636, 0.0459, 0.4979], ["O", 0.5018, 0.3905, 0.6328], ["O", 0.1582, 0.564, 0.8638], ["Y", 0.7466, 0.7522, 0.8951], ["O", 0.3519, 0.9577, 0.3597], ["O", 0.0919, 0.8702, 0.8456], ["O", 0.0762, 0.1118, 0.2839], ["O", 0.4732, 0.8532, 0.8626], ["Y", 0.6045, 0.2499, 0.7274], ["O", 0.0952, 0.9246, 0.4702], ["O", 0.5549, 0.7024, 0.2711], ["Mg", 0.5383, 0.2899, 0.0782], ["O", 0.3654, 0.7007, 0.0295], ["O", 0.8787, 0.7313, 0.0352], ["Y", 0.2679, 0.1957, 0.9773], ["O", 0.3486, 0.2014, 0.3389], ["O", 0.6588, 0.8846, 0.0148], ["O", 0.4568, 0.4411, 0.1057], ["Y", 0.4743, 0.0683, 0.2578], ["O", 0.6789, 0.4302, 0.4088], ["Y", 0.9147, 0.2107, 0.6017], ["Y", 0.2635, 0.7472, 0.1949], ["O", 0.0312, 0.0816, 0.7087]]}, "notes_on_the_results": {"known_limit": "Against 12 measured cases on GaN and SiC, ten of this method's conduction edges were within about 0.8 eV, as often high as low. MgO's was about 3 eV too low, and that of an oxide of Al and Ti 1.5 eV too high. So a change in the barrier for electrons between insulators was no better than predicting none. "}, "run_times": ["r²SCAN and HSE06 on the channel's crystal in our DFT code (8 atoms): 8 s on 16 vCPUs (Intel Xeon).", "melt, quench and vibrations of the glass with PET-MAD, 6 runs (108 atoms): 1,664 to 1,764 s each on 4 vCPUs (AMD EPYC).", "r²SCAN relaxation of the glass in our DFT code, 6 runs (108 atoms): 193 to 602 s each on 16 vCPUs (AMD EPYC, Intel Xeon).", "levels of the glass in our DFT code, once with HSE06 and twice with dielectric-dependent PBE0, 6 runs (108 atoms): 225 to 496 s each on 16 vCPUs (AMD EPYC, Intel Xeon).", "melt and quench of the insulator on the channel with PET-MAD, 10 runs (276 atoms): 1,029 to 1,886 s each on 16 vCPUs (AMD EPYC).", "r²SCAN relaxation of the stack in our DFT code, 10 runs (372 atoms): 174 to 323 s each on 16 vCPUs (AMD EPYC)."]}